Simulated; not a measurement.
{"material": "AuSn with Pt on 1 of 10 Au sites", "family": "alloyed compounds of solder joints and wire bonds", "design": {"compound": "AuSn", "pad_additive": "Pt", "pad_percent": 10, "solder_additive": "none", "solder_percent": 50}, "formula": "Au9PtSn10", "started_from": "a measured structure of the plain compound (Zeitschrift für Physikalische Chemie, Abteilung B: Chemie der Elementarprozesse, Aufbau der Materie 14, 91, 1931; Crystallography Open Database 1510301)", "space_group_of_that_start": "P6_3/mmc", "method": "r²SCAN, at 0 K, with the cell and atoms relaxed and without spin–orbit coupling", "check_against_measurements": {"summary": "For plain compounds the change of volume passed its check against diffraction, where differences between two missed by 1.6 percentage points (root mean square, 106 crystals), or 2.1 for those of Fe and Co (19). So did an additive's effect on it in alloys without Fe or Co, missing by 0.8 in 10 series. The heat was compared with calorimetry on 52 crystals, and on 11 additions, whose effects it missed by 3.7 kJ for each mole of atoms, against a bar of 2.5, and the energy above rivals is unchecked.", "properties": {"change of volume": {"bar": "missed, with an error in an additive's effect of 1.01 percentage points in alloys with Fe or Co, the only ones that missed, against a bar of 1 and 1.7 for predicting no change", "least_change_taken_as_resolved": "2.2 percentage points"}, "heat of reaction": {"bar": "missed, with an error in a change of 11 kJ for each mole of atoms, against a bar of 8 and 27 for predicting no change", "least_change_taken_as_resolved": "11.1 kJ/mol of atoms"}}}, "warnings": "The compound is in the lowest of the ordered structures that were tried, which isn't always the one that is known, and it may form only when hot or under pressure. Most measured compounds of Cu, Ni, Fe and Co give out more heat than is calculated, so a positive heat needn't mean that one doesn't form. The rivals are the elements and a list of binary compounds, calculated in the same way, with no solid solutions or ternary compounds. Phonons aren't tested.", "volume_change_on_forming_from_the_solid_elements_percent": 1.1, "heat_of_formation_kJ_per_mole_of_atoms": -22.84, "energy_above_its_rivals_kJ_per_mole_of_atoms": 0.36, "rivals_lowest_mixture_by_shares_of_the_atoms": {"AuSn": 0.9, "PtSn": 0.1}, "largest_move_of_an_atom_on_relaxing_angstrom": 0.1, "largest_strain_of_the_cells_shape_percent": 1.1, "passes_the_test_of_stability": true, "test_of_stability": "On relaxing, no atom moves by over 0.6 Å and the cell's shape strains by at most 12%. The crystal also lies at most 5 kJ for each mole of atoms above its rivals, or, if the compound without additives already lies above its own rivals, at most 5 kJ more than that.", "volume_cubic_angstrom_per_atom": 22.686, "density_g_per_cm3": 11.547, "structure_before_relaxing": {"cell_angstrom": [[7.0477, 0.0, 0.0], [0.0, 7.5239, 0.0], [-0.354, -3.762, 8.5517]], "symbols": ["Au", "Au", "Sn", "Sn", "Au", "Au", "Sn", "Sn", "Au", "Au", "Sn", "Sn", "Au", "Au", "Sn", "Sn", "Au", "Pt", "Sn", "Sn"], "fractional_positions": [[0.4, 0.2, 0.4], [0.1, 0.3, 0.6], [0.05, 0.98333, 0.3], [0.75, 0.41667, 0.5], [0.2, 0.6, 0.2], [0.9, 0.7, 0.4], [0.85, 0.38333, 0.1], [0.55, 0.81667, 0.3], [0.6, 0.8, 0.6], [0.3, 0.9, 0.8], [0.25, 0.58333, 0.5], [0.95, 0.01667, 0.7], [0.0, 0.0, 0.0], [0.7, 0.1, 0.2], [0.65, 0.78333, 0.9], [0.35, 0.21667, 0.1], [0.8, 0.4, 0.8], [0.5, 0.5, 0.0], [0.45, 0.18333, 0.7], [0.15, 0.61667, 0.9]]}, "structure_after_relaxing": {"cell_angstrom": [[7.0739, 0.0004, -0.0538], [0.0008, 7.4732, 0.0026], [-0.4196, -3.7336, 8.5844]], "symbols": ["Au", "Au", "Sn", "Sn", "Au", "Au", "Sn", "Sn", "Au", "Au", "Sn", "Sn", "Au", "Au", "Sn", "Sn", "Au", "Pt", "Sn", "Sn"], "fractional_positions": [[0.40142, 0.19561, 0.39954], [0.09913, 0.29722, 0.59742], [0.05176, 0.98134, 0.29804], [0.74783, 0.41852, 0.50061], [0.19379, 0.59402, 0.19833], [0.90087, 0.70278, 0.40258], [0.83695, 0.38692, 0.09934], [0.54848, 0.80532, 0.29012], [0.59858, 0.80439, 0.60046], [0.29822, 0.89946, 0.79858], [0.25217, 0.58148, 0.49939], [0.94824, 0.01866, 0.70196], [-0.0, 0.0, 0.0], [0.70178, 0.10054, 0.20142], [0.64302, 0.77959, 0.90471], [0.35698, 0.22041, 0.09529], [0.80621, 0.40598, 0.80167], [0.5, 0.5, 0.0], [0.45152, 0.19468, 0.70988], [0.16305, 0.61308, 0.90066]]}, "additives_sites": "One ordered arrangement, the lowest that the learned potential PET-MAD found on relaxing candidates. It also gave the starting volume.", "unused_percentage": "Where the design's additive is \"none\", nothing is added, and the percentage beside it has no effect.", "run_times": ["search of arrangements with the learned potential PET-MAD (20 atoms): 13 s on 16 vCPUs (AMD EPYC).", "r²SCAN relaxation of the cell, 2 runs (20 atoms): 285 to 1,444 s each on 16 vCPUs (Intel Xeon).", "r²SCAN bands in the DFT code (20 atoms): 159 s on 16 vCPUs (Intel Xeon)."]}